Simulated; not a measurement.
{"formula": "InN", "space_group": "P6_3mc", "property": "a calculation that gave no result", "of": {"calculation": "band gap's change with temperature"}, "method": {"name": "the non-adiabatic theory of Allen, Heine and Cardona, with r²SCAN's electrons and harmonic phonons from displaced atoms in a supercell", "program": "dft"}, "caution": "The crystal's structure or ground state is in some doubt; see the notes after the results.", "structure": {"cell": {"a": 3.548, "c": 5.722}, "sites": [["In", "2b", "1/3", "2/3", 0], ["N", "2b", "1/3", "2/3", 0.3794]], "relaxed_in": "r²SCAN", "starting_structure": "a measured one from the Crystallography Open Database"}, "ground_state": {"method": "r²SCAN", "program": "dft", "energy_above_hull_meV_per_atom": 0, "magnetic_order": "none"}, "notes_on_the_results": {"notes": ["The long polar waves need the crystal's Born charges, which couldn't be had. In r²SCAN the crystal has no gap, or almost none, and so no permittivity.", "The remaining notes are on the crystal's structure and ground state.", "In r²SCAN, a gap as narrow as this crystal's is often half the real one, or less."]}, "run_times": {"this_calculation": ["r²SCAN single point, 8 runs (4 atoms): from 4 s (847 k-points) to 23 s (4,332 k-points) on 4 vCPUs, summing to 2.1 min.", "The learned potential PET-OMAD, relaxation, and quasi-harmonic phonons in supercells (4-atom unit cell): 54 s on 4 vCPUs (Intel Xeon).", "r²SCAN single point with band energies, 7 runs (4 atoms, 847 k-points): from 14 s (bands at 259 k-points) to 18 s (bands at 300 k-points) on 4 vCPUs (Intel Xeon), summing to 1.8 min.", "The learned potential PET-MAD, relaxation, and quasi-harmonic phonons in supercells (4-atom unit cell): 69 s on 4 vCPUs (Intel Xeon).", "Together these used 24 vCPU-minutes."]}}